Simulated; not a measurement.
{"formula": "CdSe2O5", "space_group": "C2/c", "property": "elastic stiffness", "method": {"name": "r²SCAN, from the stresses under strains of about 1% with the atoms relaxed, at 0 K", "program": "dft", "known_error": "In our tests of r²SCAN on semiconductors and insulators without moments, the bulk modulus was typically 6% from the measured one (167 crystals), and the shear modulus 4%, mostly too high (57)."}, "notes": ["The constants are the independent ones, in Voigt's notation, with x along a and y in the plane of a and b.", "The first three moduli are a polycrystal's, as Hill's means of Reuss's and Voigt's bounds, and they give the sound speeds and the Debye temperature. The hydrostatic bulk modulus is a single crystal's, in the limit of zero pressure. The minimum conductivity is Cahill's estimate of what vibrations alone would carry in the same solid fully disordered, at high temperature, and isn't the crystal's.", "An elastically stable crystal can still have unstable vibrations.", "The remaining notes are on the crystal's structure and ground state.", "The gap in r²SCAN is typically 20 to 30% too narrow, by our tests."], "caution": "Some of these results are doubtful; see the notes after them.", "structure": {"cell": {"a": 8.116, "b": 11.36, "c": 6.063, "beta": 119.63}, "sites": [["Cd", "4e", 0, 0.0869, 0.25], ["Se", "8f", 0.1449, 0.3576, 0.1197], ["O", "4e", 0, 0.4149, 0.25], ["O", "8f", 0.1596, 0.0657, 0.6826], ["O", "8f", 0.2002, 0.2212, 0.2302]], "relaxed_in": "r²SCAN", "starting_structure": "a measured one from the Crystallography Open Database"}, "values": {"bulk_modulus_GPa": 37.3, "shear_modulus_GPa": 15.6, "young_modulus_GPa": 41.2, "poisson_ratio": 0.32, "elastically_stable": true, "elastic_constants_GPa": {"C11": 91.9, "C12": 44.4, "C13": 10.5, "C22": 105, "C23": 19.4, "C33": 40.0, "C44": 7.4, "C55": 8.9, "C66": 30.5, "C15": 1.1, "C25": 0.8, "C35": -0.2, "C46": 8.7}, "density_g_per_cm3": 4.79, "hydrostatic_bulk_modulus_GPa": 31.7, "bulk_modulus_bounds_GPa": [31.7, 42.9], "shear_modulus_bounds_GPa": [11.1, 20.2], "universal_anisotropy_index": 4.5, "bulk_over_shear_modulus": 2.38, "young_moduli_along_x_y_z_GPa": [73.0, 78.5, 36.3], "linear_compressibilities_along_x_y_z_per_TPa": [7.21, 2.42, 21.9], "longitudinal_sound_speed_km_per_s": 3.48, "transverse_sound_speed_km_per_s": 1.81, "mean_sound_speed_km_per_s": 2.02, "debye_temperature_K": 243, "minimum_lattice_thermal_conductivity_W_per_m_K": 0.64}, "ground_state": {"method": "r²SCAN", "program": "dft", "energy_above_hull_meV_per_atom": 0, "magnetic_order": "none"}, "notes_on_the_results": {"notes": ["The crystal is so anisotropic that its polycrystal's moduli are only a rough guide."]}, "run_times": {"this_property": ["r²SCAN relaxation in a fixed cell for the elastic constants, 9 runs (16 atoms, 80 k-points): from 16 s (6 steps) to 39 s (9 steps) on 16 vCPUs (AMD EPYC), summing to 4.0 min."]}}